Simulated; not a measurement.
{"formula": "Cu2AuZn", "space_group": "Pmm2", "property": "Mössbauer parameters", "of": {"nucleus": "197Au"}, "method": {"name": "r²SCAN", "program": "dft", "known_error": "Those of linear gold(I) were 11 to 38% too small, and those of square-planar gold(III) up to 1.9 mm/s off, most of all where the measured one is near zero."}, "notes": ["Spin–orbit coupling is left out, which can move the gradients at and beside Au. In our tests it moved some heavy elements' by next to nothing, and Bi's in Bi₂Se₃ by over half."], "structure": {"cell": {"a": 2.792, "b": 3.492, "c": 5.56}, "sites": [["Cu", "1a", 0, 0, 0], ["Cu", "1d", 0.5, 0.5, 0.2185], ["Au", "1a", 0, 0, 0.491], ["Zn", "1d", 0.5, 0.5, 0.7675]], "relaxed_in": "r²SCAN", "starting_structure": "a calculated one from the Alexandria database"}, "values": {"sites": {"Au": {"isomer_shift_mm_per_s": null, "quadrupole_splitting_mm_per_s": 1.29, "Vzz_1e21_V_per_m2": 11.6, "asymmetry": 0.51, "Vzz_axis": "along b"}}}, "ground_state": {"method": "r²SCAN", "program": "dft", "energy_above_hull_meV_per_atom": 29, "magnetic_order": "none"}, "notes_on_the_results": {"notes": ["The parameters are for atoms at rest. Velocities are for the γ ray of 77.3 keV. The splitting has the sign of eQVzz, for the ground level's tabulated quadrupole moment Q of +547 mb (Stone, IAEA, INDC(NDS)-0833, 2021).", "At Au the isomer shift comes out as +2.12 mm/s.", "By Löwdin's projections in the DFT code, Au's d orbitals hold 9.76 electrons, and dxy + dx²−y² − (dxz + dyz)/2 − dz² is −0.02, with z along the axis of Vzz. These counts move charge from anions to cations, so they compare only between sites with like neighbours, and to about 0.03 electron. A positive imbalance makes Vzz more positive, but uneven p orbitals, which aren't counted, often outweigh it.", "The isomer shift is against a source in Pt, from the density at the nucleus by a straight line that is fitted to the measured shifts of 12 sites. It misses those by nearly a fifth of their range, so the shift isn't given as a value.", "The remaining notes are on the crystal's structure and ground state.", "The crystal lies 29 meV per atom above another structure of this formula, one from Alexandria in space group P4/mmm."]}, "run_times": {"this_property": ["r²SCAN single point with electric field gradients (4 atoms, 18,032 k-points): 6.5 min on 4 vCPUs (Intel Xeon).", "r²SCAN single point with electric field gradients on a coarser k-mesh as a check (4 atoms, 7,140 k-points): 89 s on 4 vCPUs (Intel Xeon).", "r²SCAN single point (4 atoms, 3,888 k-points): 86 s on 4 vCPUs (Intel Xeon).", "Together these used 37 vCPU-minutes."]}}